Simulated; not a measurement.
{"formula": "Gd4Al4O11", "space_group": "P1", "property": "band gap", "method": {"name": "HSE06, without phonons or spin–orbit coupling", "program": "dft", "known_error": "In our tests on 150 semiconductors to which it gave 1 to 4 eV, HSE06 missed the measured gap by 0.3 eV on average, and was up to about 1 eV too narrow in ionic ones."}, "notes": ["Whether the gap is direct is judged in the zone of the magnetic cell, which is twice as large as the crystal's primitive cell and folds its bands.", "HSE06 with spin–orbit coupling isn't set up here for magnets.", "The remaining notes are on the crystal's structure and ground state.", "r²SCAN can choose the wrong magnetic order, or give one to a crystal that really has none."], "caution": "The crystal's structure or ground state is in some doubt; see the notes after the results.", "structure": {"cell": {"a": 5.252, "b": 5.275, "c": 7.44, "alpha": 89.93, "beta": 89.93, "gamma": 89.73}, "sites": [["Gd", "1a", 0, 0, 0], ["Gd", "1a", 0.015, 0.069, 0.5011], ["Gd", "1a", 0.4961, 0.5654, 0.504], ["Gd", "1a", 0.5143, 0.4984, 0.0021], ["Al", "1a", 0.0066, 0.5342, 0.2513], ["Al", "1a", 0.0064, 0.5327, 0.7512], ["Al", "1a", 0.5073, 0.0323, 0.7516], ["Al", "1a", 0.5073, 0.0334, 0.252], ["O", "1a", 0.0799, 0.5454, 0.0004], ["O", "1a", 0.2251, 0.8164, 0.2892], ["O", "1a", 0.2276, 0.8134, 0.7127], ["O", "1a", 0.2897, 0.3172, 0.2912], ["O", "1a", 0.4335, 0.0496, 0.0005], ["O", "1a", 0.5758, 0.0242, 0.5026], ["O", "1a", 0.7264, 0.7527, 0.7901], ["O", "1a", 0.7247, 0.7513, 0.2121], ["O", "1a", 0.7851, 0.2536, 0.7883], ["O", "1a", 0.7903, 0.2501, 0.2127], ["O", "1a", 0.9352, 0.5206, 0.5016]], "relaxed_in": "r²SCAN", "starting_structure": "a calculated one from the Open Quantum Materials Database"}, "values": {"band_gap_eV": 2.22, "gap_type": "indirect", "least_direct_gap_eV": 2.65, "band_gap_with_spin_orbit_eV": null}, "ground_state": {"method": "r²SCAN", "program": "dft", "energy_above_hull_meV_per_atom": 76, "band_gap_eV": 1.24, "magnetic_order": "antiferromagnetic", "kind_of_order_is_decided_in_this_method": false}, "notes_on_the_results": {"notes": ["The remaining notes are on the crystal's structure and ground state.", "The magnetic order is undecided, since the lowest states are too close to rank with confidence."]}, "run_times": {"this_property": ["HSE06 single point with band energies (38 atoms, 16 k-points, bands at 4 k-points, spin-polarised): 2.4 min on 16 vCPUs (AMD EPYC)."]}}